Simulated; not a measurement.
{"formula": "Dy(IO3)3", "space_group": "P2_1/c", "property": "point defect", "of": {"defect": "interstitial O"}, "method": {"name": "HSE06 supercell at one k-point, with the atoms held where r²SCAN left them after a search in PBEsol, and corrected for its size", "program": "VASP 6.6.1, with our DFT code for the band gap and the permittivities, and pydefect 0.10.1 for the correction", "known_error": "This sort of defect wasn't checked systematically, but donors' levels deeper than 0.1 eV were 0.3 eV from measured ones on average, and anion vacancies' 0.5 eV; it binds localised holes less deeply than our study in r²SCAN, by up to 2 eV in the widest gaps."}, "notes": ["Charges from +4 to −2 were calculated, in a supercell of 104 atoms whose images lie 11.1 Å apart. There, at one mean-value k-point, away from Γ, VASP relaxed 25 defect structures with PBEsol, and then, with r²SCAN, the best at each charge that the defect held. A relaxation stops, often at its first step in the second functional, once it is predicted to gain under 4 meV more in the first or 8 meV in the second, and that gain is counted. One that runs out of steps may have up to 50 meV left. The size correction (after Kumagai and Oba) uses a static permittivity of 8.3 to 9.8 by axis.", "Each charge's spin was chosen at a k-point that splits degenerate levels, and in PBEsol unless another came close there, so a higher one may be the true one. Only its likeliest places were calculated, so a lower one may have been missed. Only the nearest neighbours are listed, so longer bonds may be left out.", "The remaining notes are on the crystal's structure and ground state.", "Dy is calculated as trivalent, with its 4f electrons held in the core, so their moment and levels are left out. Its PAW file is pslibrary's, regenerated with an added f projector that was set by agreement with VASP.", "The gap in r²SCAN is usually too narrow, but the 4f levels that are left out, above all Pr's and Tb's, can really lie inside a wide gap, and make the real one narrower still.", "The ground state's values with spin–orbit coupling are our DFT code's without it, plus the changes that VASP finds in r²SCAN, since our DFT code can't add it with our PAW files that hold 4f electrons in the core."], "caution": "Some of these results are doubtful; see the notes after them.", "structure": {"cell": {"a": 7.072, "b": 8.544, "c": 13.354, "beta": 99.3}, "sites": [["Dy", "4e", 0.17, 0.2426, 0.1452], ["I", "4e", 0.1641, 0.704, 0.1107], ["I", "4e", 0.2683, 0.025, 0.8894], ["I", "4e", 0.3298, 0.5448, 0.8558], ["O", "4e", 0.0206, 0.5268, 0.3893], ["O", "4e", 0.0313, 0.167, 0.4915], ["O", "4e", 0.1503, 0.6971, 0.8233], ["O", "4e", 0.1489, 0.5236, 0.1807], ["O", "4e", 0.2217, 0.2119, 0.8234], ["O", "4e", 0.3221, 0.0847, 0.0201], ["O", "4e", 0.3369, 0.0307, 0.2296], ["O", "4e", 0.3664, 0.6633, 0.0474], ["O", "4e", 0.4675, 0.1716, 0.6399]], "relaxed_in": "r²SCAN", "starting_structure": "a calculated one from the Materials Project"}, "values": {"host_band_gap_eV": 4.9, "stable_charges": [3, 2, 1, 0, -2], "transition_levels": [{"charges": "+3/+2", "above_valence_band_eV": 0.19, "below_conduction_band_eV": 4.72}, {"charges": "+2/+1", "above_valence_band_eV": 1.35, "below_conduction_band_eV": 3.55}, {"charges": "+1/0", "above_valence_band_eV": 1.38, "below_conduction_band_eV": 3.52}, {"charges": "0/-2", "above_valence_band_eV": 2.69, "below_conduction_band_eV": 2.21}]}, "ground_state": {"method": "r²SCAN", "program": "our DFT code", "energy_above_hull_meV_per_atom": 0, "magnetic_order_without_4f_moments": "none"}, "notes_on_the_results": {"notes": ["VASP then ran HSE06 on eight of the defect's structures and on the perfect cell, with the atoms held. Those are the states that were stable in r²SCAN or might become so, and the hybrid hasn't tested any other charge. The valence-band top is the perfect cell's highest level, moved by r²SCAN's step from its k-point to the true top, and the gap of 4.9 eV is HSE06's by our DFT code. These values leave out spin–orbit coupling, which narrows the ground state's gap by 0.05 eV. The 4f electrons of Dy are held in the core, so any band edge, level or trapping that they would bring is left out.", "As the Fermi level rises through the gap, the defect's charge goes from +3 to +2, then +1, then 0, then −2. (+3/+2) lies 0.19 eV above the valence-band top and 4.72 eV below the conduction-band bottom. (+2/+1) lies 1.35 eV above the valence-band top and 3.55 eV below the conduction-band bottom. (+1/0) lies 1.38 eV above the valence-band top and 3.52 eV below the conduction-band bottom. (0/−2) lies 2.69 eV above the valence-band top and 2.21 eV below the conduction-band bottom. It takes more than one electron at once (negative U), and there the charge −1 lies 0.16 eV higher.", "Counting from the valence-band top, the study from r²SCAN's energies, in the same gap, has (+3/+2) at 0.16 eV; (+2/+1) at 1.16 eV; (+1/0) at 1.37 eV; (0/−1) unsettled at 2.42 eV; (−1/−2) at 2.81 eV. That study's energy at a charge of −1 isn't plain r²SCAN's, whose self-interaction tends to spread a carrier. The trapped hole's energy is taken from its orbital, as calculated in the same structure without that carrier.", "At a charge of −2, it has 1 I at 1.83 Å, and one O atom has moved 0.9 Å off its site. At a charge of 0, it has 1 O at 1.40 Å, and one O atom has moved 0.7 Å away from it. At a charge of +1, with one unpaired electron and 88% of the atoms' spin on two O, it has 1 O at 1.28 Å. At a charge of +2, with two unpaired electrons and 95% of the atoms' spin on two O, it has 1 O at 1.23 Å, and one I atom has moved 1.0 Å away from it. At a charge of +3, with one unpaired electron and 92% of the atoms' spin on three O, it has 2 O at 1.34 to 1.37 Å, and 3 O atoms have moved 0.7 to 0.9 Å off their sites.", "At a charge of +2, HSE06 leaves a force of 1.6 eV/Å, net of any in the perfect cell, on an atom, so that state might gain up to some tenths of an eV by relaxing. With self-interaction taken out, the study in r²SCAN traps a hole 2.81 eV from the valence-band top, at a charge of −1. Methods can differ by half an eV or more on such a carrier, even on one structure.", "At a charge of +4 at least one starting structure didn't settle, or rearranged the whole cell, and is left out. That near the valence-band top, and at so high a charge, (+3/+2) may not lie in the gap at all, given the error of the correction for the cell's size.", "The charge +1 is stable by only 0.01 eV, which is within this method's error, so it may not be stable at all. In the study in r²SCAN, the last hole at a charge of +3 is bound hardly more deeply, if at all, than one that traps itself in the perfect crystal, which gains 0.80 eV with its self-interaction avoided. So it may belong or pass to the host, and that charge may not be stable. HSE06 often makes so wide a gap too narrow, by a few tenths of an eV or, in the widest, by over 2 eV, so levels may lie further from one edge or both than is given, and one just inside the true gap may be missed.", "Another form of this crystal is 5 meV per atom lower, so this one may be unstable to a distortion that this supercell can't hold."]}, "run_times": {"this_property": ["Our DFT code, r²SCAN single point (52 atoms, 18 k-points): 11 s on 16 vCPUs (AMD EPYC).", "Our DFT code, HSE06 single point with band energies (52 atoms, 12 k-points, bands at 3 k-points): 6.0 min on 32 vCPUs (AMD EPYC).", "Our DFT code, r²SCAN single point with band energies (52 atoms, 24 k-points, bands at 4 k-points): 29 s on 16 vCPUs (AMD EPYC).", "Our DFT code, r²SCAN DFPT Γ-point phonons, permittivity and Born charges with their ground state (52 atoms, 18 k-points, 32-point k-mesh for the field's response in a reduced basis): 1.8 h on 16 vCPUs (AMD EPYC).", "pydefect, finite-size charge corrections, 43 runs: 2 to 6 s each on 4 vCPUs, summing to 1.9 min.", "Its runs, timed or not, include those on the perfect crystal, and the semilocal search for the defect's structures."]}}